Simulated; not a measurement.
{"formula": "SiAs2", "space_group": "Pa-3", "property": "surface energy and work function", "of": {"face": "(1 1 0)", "termination": "As, with Si2As2 at 0.98 Å beneath it as cut"}, "method": {"name": "r²SCAN on a slab", "program": "dft", "known_error": "In our r²SCAN tests, work functions were 0.2 eV too low on average and up to 0.7 (37 faces of 16 crystals), and five elements' mean surface energies within 21% of measurement; compounds' are untested."}, "notes": ["The surface stress is rough: in our test on one face of a metal, it went from 0.8 to 1.9 N/m with the mesh and the thickness.", "The cut parts a slightly buckled plane of atoms, and a face that ends in the whole plane can have very different values.", "The cut breaks 15.4 Si–As (2.53 Å) bonds per nm², for the two new faces together.", "The slab is bare and stoichiometric. A learned potential (PET-OMat) chose its cut and starting positions, from which r²SCAN relaxed it. A reconstruction may have been missed, and no other thickness was tried.", "The remaining notes are on the crystal's structure and ground state.", "A real form can lie above another if it is made at high pressure or temperature. DFT can also misrank two forms, as r²SCAN puts rutile above anatase, and hcp Co above bcc."], "caution": "The crystal's structure or ground state is in some doubt; see the notes after the results.", "values": {"surface_energy_J_per_m2": 0.68, "work_function_eV": 4.35, "tensile_surface_stress_averaged_over_directions_N_per_m": 0.6, "outer_atoms_move_out_from_slab_middle_A": {"As": 0.08}}, "structure": {"cell": {"a": 6.055}, "sites": [["Si", "4a", 0, 0, 0], ["As", "8c", 0.3853, 0.3853, 0.3853]], "relaxed_in": "r²SCAN", "starting_structure": "a calculated one from the Materials Project", "slab": {"atoms": 36, "thickness_A": 12.8, "surface_cell": {"a": 6.05, "b": 8.56, "gamma": 90.0}}}, "ground_state": {"method": "r²SCAN", "program": "dft", "energy_above_hull_meV_per_atom": 146, "magnetic_order": "none"}, "notes_on_the_results": {"notes": ["Relaxing forms new As–As bonds of 2.57 Å.", "The remaining notes are on the crystal's structure and ground state.", "The crystal lies 146 meV per atom above another structure of this formula, one from the Materials Project in space group Pbam, whose strongest bonds, judged by their lengths, form layers."]}, "run_times": {"this_property": ["The learned potential PET-OMat, first guess at the structure, which DFT may not use (12 atoms): 12 s on 4 vCPUs (Intel Xeon).", "The learned potential PET-OMat, screening and relaxations of candidate slabs, 3 runs (at most 112 atoms): from 72 s (1 face) to 2.3 min (8 faces) on 16 vCPUs (AMD EPYC), summing to 5.3 min.", "r²SCAN relaxation in a fixed cell, 4 runs (cell with vacuum): from 36 s (24 atoms, 36 k-points, 5 steps) to 82 s (48 atoms, 18 k-points, 6 steps) on 16 vCPUs (AMD EPYC), summing to 4.6 min.", "r²SCAN single point, 5 runs: from 26 s (12 atoms, 1,008 k-points) to 79 s (48 atoms, 36 k-points, cell with vacuum) on 16 vCPUs (AMD EPYC), summing to 4.2 min.", "r²SCAN single point, 2 runs (12 atoms): 31 s (891 k-points) and 48 s (864 k-points) on 4 vCPUs (AMD EPYC).", "Together these used 3.9 vCPU-hours.", "These runs were for 4 cuts of its faces together."]}}